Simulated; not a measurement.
{"step": "Rh(hfac)(CO)2* → Rh(CF3C(O)CC(CF3)O)(CO)2* + H*", "abbreviations": {"hfac": "hexafluoroacetylacetonate, C5HO2F6"}, "face": "Rh(111)", "about": "Part of a network of reactions for the thermal atomic layer deposition of Rh on itself. The slab was cut from the crystal at rev-vdW-DF2's lattice (a = 3.811 Å), and is 6.6 Å thick, with its lowest 50% of atoms held. In rev-vdW-DF2's tests of this slab with Cl, CO and an adatom, a finer k-mesh than the energies' moved an energy of adsorption by up to 0.01 eV (0.6%), a wider cell (where the site was the same) by 0.04 eV (2.1%), and more held layers by 0.06 eV (3.0%), where the percentages are of those energies' mean size. The clean slab has no moment in rev-vdW-DF2, but r²SCAN+rVV10 has a magnetic state that is 3 meV an atom lower, which isn't used.", "method": "Plane-wave PAW DFT in our DFT code. rev-vdW-DF2 made the structures and vibrations, from starts that learned potentials proposed, and r²SCAN+rVV10, optB88-vdW and RPBE are single points on those structures. optB88-vdW is close kin to rev-vdW-DF2, so their agreement shows little, and RPBE has no dispersion, so it binds large fragments too weakly. A star marks what is adsorbed. Each fragment is alone in its cell on a clean face, where a film that grows is crowded and rough. Energies are electronic, with no zero-point energy unless they say so. The slab is Rh100, with its lowest 50 atoms held, in a cell of 1.57 nm² by 25 Å, with a dipole correction. Its k-mesh is 2×2 shifted for structures and 3×3 for energies, which are extrapolated from a Gaussian smearing of 0.2 eV. Each energy had a search for lower electronic states. rev-vdW-DF2's also tested for a magnet, and the other methods have spin only where it found one. Wavenumbers are with the slab held still, so by the reduced mass the stretch of a bond to one of its atoms is too low, by up to about half where that atom is much the lighter. Reactants and products are each at their lowest found, and apart, from runs that aren't among those timed here. For a metal complex that any cycle doses, a whole silane, H2, O2, O3 and N2O, that is only among the forms in which it lands from the gas. Free molecules and solids were relaxed in rev-vdW-DF2 too, in cells and meshes of their own, and each method has one cutoff for them and the slab. Atoms count as bonded within 1.22 times the sum of their covalent radii plus 0.1 Å, and hollows of different stacking aren't told apart.", "search": "The learned potential PET-MAD began 18 scans and 40 guesses with the bonds half made, and refined the lowest, which it also tried at 24 other places. Another learned potential climbed from 32 copies of the lowest tops. DFT tried 3 of the lowest paths, and a lower one may exist. Moves between sites and conformers are taken to be faster than the step. One calculator jumped between all these structures, which is the likely cause of any warning on its trajectory's energy.", "known_errors": ["Against 15 barriers of small molecules on Ru, Rh, Ir and NiAl, derived from measurements (three are those of functionals that match molecular beams, one of them RPBE), the mean absolute error was 0.41 eV (46% of the mean size) in rev-vdW-DF2, 0.50 (55%) in r²SCAN+rVV10, 0.35 (39%) in optB88-vdW and 0.16 (18%) in RPBE. On average rev-vdW-DF2 put the 7 from the gas 0.56 eV (77%) too low, the 5 splittings on the surface 0.29 eV (31%) too low and the 3 recombinations 0.28 eV (22%) too high. In rev-vdW-DF2, 29 differences between them of over 0.2 eV (0.87 on average) were 58% off, and 86% had the right sign. So rev-vdW-DF2 missed our pass mark (0.2 eV and 25%, with differences under 50% off and 85% right in sign). RPBE met it. Trends between faces are barely tested. No measured case had a halogen, a precursor or a large ligand, or was on Mo or a silicide.", "In all 26 whole reactions that were checked against tabulated enthalpies (of metal halides, carbonyls and RuO₄), all four methods put the way from the gaseous precursor to the film too far uphill, by a mean 1.6 to 1.9 eV a molecule (47% to 57% of the mean size). Their spread doesn't show this error, and how it's shared among the steps is unknown.", "A random 162 steps were searched again on PET-MAD alone, about three times as hard and from another seed. In rev-vdW-DF2 its top was over 0.1 eV lower (about 14% of a typical barrier) in 24, and that much higher in 11. Only 10 of the lower ones were converged saddles that lead to the products, and those were at most 0.5 eV lower.", "As a test of the program alone, VASP made r²SCAN+rVV10 single points on the same structures for 1099 steps of smaller fragments without spin. Its barriers differed from our DFT code's by a mean 0.004 eV (0.6% of their mean size), and by at most 0.03."], "outcome": "The top is a saddle that was converged on DFT's forces, with a negative curvature along its mode. DFT relaxations from its two sides gave the structures before and after it. Those could stop at 0.05 eV/Å, so either may be a shelf and no true minimum.", "top_above_the_reactants_eV": {"rev-vdW-DF2": 1.36, "r²SCAN+rVV10": 1.48, "optB88-vdW": 1.49, "RPBE": 1.28, "range": "0.21 eV, 15% of their mean size (0.13 eV without RPBE)"}, "top_above_the_free_molecule_eV": {"rev-vdW-DF2": -2.02, "r²SCAN+rVV10": -2.78, "optB88-vdW": -1.92, "RPBE": 0.88, "range": "3.66 eV, 193% of their mean size (0.86 eV without RPBE)", "signs": "differ, but only by RPBE's"}, "reaction_energy_eV": {"rev-vdW-DF2": 0.29, "r²SCAN+rVV10": 0.29, "optB88-vdW": 0.41, "RPBE": 0.26, "range": "0.15 eV, 48% of their mean size (0.12 eV without RPBE)", "signs": "agree"}, "rates": {"about": "By transition-state theory, at kT/h over the highest in free energy of the top and the two sides, with no tunnelling, diffusion or count of equivalent paths. Where two fragments meet, a constant is per site, and is to be multiplied by both coverages. The adsorbate's atoms vibrate harmonically on a rigid slab, with imaginary modes and those under 50 cm⁻¹ raised to that, which understates the entropy of what is loosely bound.", "°C": [200, 300, 400], "forward": {"rev-vdW-DF2_zero_point_change_to_the_top_eV": -0.17, "rev-vdW-DF2_prefactor_over_the_top_at_300_°C_per_s": "1.7e+13", "log10_rate_constant_per_s": {"rev-vdW-DF2": [0.4, 2.7, 4.3], "r²SCAN+rVV10": [-0.8, 1.7, 3.5], "optB88-vdW": [-0.9, 1.6, 3.4], "RPBE": [1.3, 3.4, 5.0], "range": [2.2, 1.8, 1.6], "range_without_RPBE": [1.3, 1.1, 0.9]}}, "backward": {"rev-vdW-DF2_zero_point_change_to_the_top_eV": 0.0, "rev-vdW-DF2_prefactor_over_the_top_at_300_°C_per_s": "1.4e+13", "log10_rate_constant_per_s": {"rev-vdW-DF2": [1.6, 3.7, 5.1], "r²SCAN+rVV10": [0.4, 2.7, 4.3], "optB88-vdW": [1.6, 3.6, 5.1], "RPBE": [2.2, 4.1, 5.5], "range": [1.8, 1.4, 1.2], "range_without_RPBE": [1.2, 1.0, 0.8]}}, "from_the_gas": {"about": "Of an ideal gas that is trapped at every collision, and then either leaves or takes this step, on 15 sites a nm².", "collisions_per_site_and_s_at_10_Pa": [4200.0, 3800.0, 3500.0], "log10_chance_per_collision": {"rev-vdW-DF2": [0.0, 0.0, 0.0], "r²SCAN+rVV10": [0.0, 0.0, 0.0], "optB88-vdW": [0.0, 0.0, 0.0], "RPBE": [-13.9, -12.5, -11.4], "range": [13.9, 12.5, 11.4], "range_without_RPBE": [0.0, 0.0, 0.0]}}}, "in_rev-vdW-DF2": {"apart": {"Rh(hfac)(CO)2*": "Rh to 3 Rh; C to 1 Rh (×5); O to 1 Rh", "Rh(CF3C(O)CC(CF3)O)(CO)2*": "Rh to 3 Rh; C to 1 Rh (×4); C to 3 Rh; O to 1 Rh", "H*": "H to 3 Rh"}, "along_the_path": {"before": {"eV_against_the_top_on_the_structures_mesh": -1.36, "parting_C8–H9_Å": 1.09, "bonded": "Rh to 3 Rh; C to 1 Rh (×5); O to 1 Rh"}, "top": {"eV_against_the_top_on_the_structures_mesh": 0.0, "parting_C8–H9_Å": 1.58, "bonded": "Rh to 3 Rh; C to 1 Rh (×3); O to 1 Rh; C to 2 Rh; H to 1 Rh"}, "after": {"eV_against_the_top_on_the_structures_mesh": -0.63, "parting_C8–H9_Å": 2.83, "bonded": "Rh to 3 Rh; C to 1 Rh (×3); O to 1 Rh; C to 2 Rh; H to 3 Rh"}}, "at_the_top": {"bonds_to_the_slab_Å": {"Rh1–Rh(s)": [2.62, 2.62, 2.76], "C2–Rh(s)": [1.98], "C4–Rh(s)": [1.95], "O6–Rh(s)": [2.2], "C7–Rh(s)": [2.09], "C8–Rh(s)": [2.06, 2.2], "H9–Rh(s)": [1.63]}, "own_bonds_Å": {"Rh1–C2": 2.01, "C2–O3": 1.18, "Rh1–C4": 2.0, "C4–O5": 1.18, "Rh1–O6": 2.33, "O6–C7": 1.38, "C7–C8": 1.55, "C8–C10": 1.46, "Rh1–O11": 2.08, "C10–O11": 1.25, "C10–C12": 1.55, "C12–F13": 1.36, "C12–F14": 1.35, "C12–F15": 1.34, "C7–C16": 1.54, "C16–F17": 1.36, "C16–F18": 1.36, "C16–F19": 1.35}, "bader_charge_e": -0.91, "bader_charges_e": {"Rh1": 0.59, "C2": 0.84, "O3": -1.07, "C4": 0.83, "O5": -1.07, "O6": -0.96, "C7": 0.5, "C8": -0.21, "C10": 0.85, "O11": -1.03, "C12": 1.79, "F13": -0.63, "F14": -0.62, "F15": -0.61, "C16": 1.74, "F17": -0.61, "F18": -0.64, "F19": -0.63}, "work_function_eV": {"clean": 5.42, "with_it": 5.81}, "d_band_centre_of_the_bonded_atoms_when_clean_eV": -1.77, "largest_move_of_a_slab_atom_Å": 0.21, "wavenumbers_cm-1": "881i 35 41 51 59 63 64 73 74 90 109 140 143 154 196 204 209 226 230 244 252 310 337 368 381 399 405 410 436 451 470 473 494 505 507 539 565 573 612 676 688 737 759 841 919 992 1049 1050 1081 1107 1142 1174 1232 1468 1799 1813 1858", "structure_Å": "Rh1 0.00 0.00 2.21; C2 -1.90 0.63 2.14; O3 -2.72 0.78 2.98; C4 -0.45 -1.94 2.00; O5 -0.67 -2.72 2.86; O6 2.28 -0.45 2.08; C7 2.99 0.72 1.95; C8 2.12 1.98 1.72; H9 3.16 3.16 1.61; C10 1.31 2.41 2.86; O11 0.44 1.66 3.38; C12 1.51 3.76 3.60; F13 0.78 4.74 3.00; F14 2.81 4.15 3.60; F15 1.10 3.66 4.87; C16 4.01 0.82 3.10; F17 3.36 0.91 4.30; F18 4.80 1.92 3.01; F19 4.81 -0.26 3.16; Rh(s) -0.26 -1.53 0.11; Rh(s) -1.66 0.89 0.19; Rh(s) 1.09 1.00 0.05; Rh(s) 2.46 -1.43 0.12; Rh(s) 3.83 0.85 0.04; Rh(s) 2.49 3.23 0.13"}}, "notes": ["Whatever has over nine atoms other than H is in a wider cell than the rest. Each energy is taken against its own cell's clean slab."], "run_times": ["a search for a fragment's poses with the learned potential PET-MAD (119 atoms): 3,265 s on 16 vCPUs (Intel Xeon).", "a search for a step's saddles with the learned potential PET-MAD (119 atoms): 797 s on 16 vCPUs (AMD EPYC).", "rev-vdW-DF2 search for a saddle and its ends in our DFT code, with the learned potential PET-MAD choosing the steps (119 atoms): 3,035 s on 16 vCPUs (AMD EPYC).", "rev-vdW-DF2 relaxation of a slab in our DFT code (100 atoms): 59 s on 16 vCPUs (AMD EPYC).", "rev-vdW-DF2 single point on a slab in our DFT code, with a search for lower electronic states, 3 runs (100 to 119 atoms): 37 to 944 s each on 16 vCPUs (AMD EPYC).", "r²SCAN+rVV10 single point on a slab in our DFT code, with a search for lower electronic states, 2 runs (100 to 119 atoms): 352 to 912 s each on 16 vCPUs (AMD EPYC, Intel Xeon).", "optB88-vdW single point on a slab in our DFT code, with a search for lower electronic states, 2 runs (100 to 119 atoms): 75 to 114 s each on 16 vCPUs (AMD EPYC).", "RPBE single point on a slab in our DFT code, with a search for lower electronic states, 2 runs (100 to 119 atoms): 57 to 106 s each on 16 vCPUs (AMD EPYC).", "searches for saddles and their ends with a learned potential, and not DFT (119 atoms): 25 s on one shared H100.", "rev-vdW-DF2 force constants of an adsorbate by finite differences in our DFT code, 4 runs (119 atoms): 1,159 to 1,610 s each on 16 vCPUs (AMD EPYC, Intel Xeon)."]}